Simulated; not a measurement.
{"formula": "ZrRh", "space_group": "Cmcm", "property": "surface energy and work function", "of": {"face": "(0 0 1)", "termination": "ZrRh, with ZrRh at 2.17 Å beneath it as cut"}, "method": {"name": "r²SCAN on a slab", "program": "dft", "known_error": "In our r²SCAN tests, work functions were 0.2 eV too low on average and up to 0.7 (37 faces of 16 crystals), and five elements' mean surface energies within 21% of measurement; compounds' are untested."}, "notes": ["The surface stress is rough: in our test on one face of a metal, it went from 0.8 to 1.9 N/m with the mesh and the thickness.", "The slab is bare and stoichiometric. A learned potential (PET-OMat) chose its cut and starting positions, from which r²SCAN relaxed it. A reconstruction may have been missed, and no other thickness was tried."], "values": {"surface_energy_J_per_m2": 1.96, "work_function_eV": 4.02, "tensile_surface_stress_averaged_over_directions_N_per_m": 3.2, "outer_atoms_move_out_from_slab_middle_A": {"Zr": {"least": -0.17, "greatest": 0.09}, "Rh": -0.14}}, "structure": {"cell": {"a": 3.387, "b": 19.689, "c": 4.335}, "sites": [["Zr", "4c", 0, 0.0617, 0.25], ["Zr", "4c", 0, 0.8049, 0.25], ["Rh", "4c", 0, 0.4434, 0.25], ["Rh", "4c", 0, 0.6683, 0.25]], "relaxed_in": "r²SCAN", "starting_structure": "a calculated one from the Materials Project", "slab": {"atoms": 24, "thickness_A": 13.0, "surface_cell": {"a": 3.39, "b": 9.99, "gamma": 99.8}}}, "ground_state": {"method": "r²SCAN", "program": "dft", "energy_above_hull_meV_per_atom": 0, "magnetic_order": "none"}, "notes_on_the_results": {"notes": ["The cut breaks 24.0 Zr–Rh (2.75 to 2.80 Å), 15.0 Zr–Zr (3.26 to 3.50 Å) and 9.0 Rh–Rh (3.09 to 3.11 Å) bonds per nm², for the two new faces together."]}, "run_times": {"this_property": ["The learned potential PET-OMat, first guess at the structure, which DFT may not use (8 atoms): 9 s on 4 vCPUs (AMD EPYC).", "The learned potential PET-OMat, screening and relaxations of candidate slabs, 3 runs (at most 112 atoms): from 18 s (1 face) to 2.2 min (14 faces) on 16 vCPUs, summing to 2.9 min.", "r²SCAN relaxation in a fixed cell, 4 runs (cell with vacuum): from 18 s (16 atoms, 99 k-points, 4 steps) to 48 s (24 atoms, 44 k-points, 6 steps) on 16 vCPUs (AMD EPYC), summing to 2.2 min.", "r²SCAN single point, 7 runs: from 18 s (8 atoms, 1,440 k-points) to 44 s (24 atoms, 80 k-points, cell with vacuum) on 16 vCPUs (AMD EPYC), summing to 3.2 min.", "Together these used 2.2 vCPU-hours.", "These runs were for 4 cuts of its faces together."]}}